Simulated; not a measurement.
{"formula": "Ac4N2S3", "space_group": "Pnnm", "property": "relaxed structure and formation energy", "method": {"name": "r²SCAN+rVV10", "program": "dft", "known_error": "On compounds with a large volume per atom in our tests, it missed measured formation enthalpies by 0.06 eV per atom and volumes by 1.7% on average."}, "notes": ["A learned potential took the relaxation's first steps, and DFT finished it. No distortion of lower symmetry was looked for, except any that an order of spins or orbitals brings, so the crystal may be unstable against one.", "The values with spin–orbit coupling rest on a further run, with no atom moved. All the others leave it out.", "The hull is built from a list of measured and predicted phases of these elements, in the same method. Most of those were relaxed by a learned potential and then loosely by DFT, which in a few left the potential's cell as it was.", "A label such as Ac1 counts that element's sites, in the structure's order.", "The formation energy is relative to fcc Ac, N₂ molecules and orthorhombic S₈.", "Actinium has no stable isotope, so this crystal is radioactive.", "The gap in r²SCAN+rVV10 is typically 20 to 30% too narrow, by our tests."], "caution": "Some of these results are doubtful; see the notes after them.", "values": {"formation_energy_eV_per_atom": -2.145, "energy_above_hull_meV_per_atom": 0, "cohesive_energy_eV_per_atom": 5.94, "band_gap_eV": 1.41, "gap_is_direct": false, "least_direct_gap_eV": 1.95, "density_g_per_cm3": 7.39, "volume_Å3_per_atom": 25.77, "magnetic_order": "none", "formation_energy_with_spin_orbit_eV_per_atom": -2.141, "band_gap_with_spin_orbit_eV": 1.34, "least_direct_gap_with_spin_orbit_eV": 1.92, "dimensions_of_bonding": 3, "is_polar": false, "nearest_neighbours_Å": {"Ac–N": 2.43, "Ac–S": 3.0}, "neighbours": {"Ac1": "2 N at 2.43 and 2.52 Å (83° apart) and 4 S (2 at 3.00 and 2 at 3.06 Å) [AcN₂S₄ trigonal prism]", "Ac2": "2 N at 2.54 Å (114° apart) and 5 S at 3.10 to 3.56 Å", "N": "4 Ac (1 at 2.43, 1 at 2.52 and 2 at 2.54 Å)", "S1": "6 Ac (4 at 3.00 and 2 at 3.10 Å)", "S2": "6 Ac at 3.06 to 3.56 Å"}, "shortest_distances_of_other_pairs_Å": {"Ac–Ac": 3.7}, "lowest_mixture_of_other_formulas": [{"formula": "Ac3NS3", "space_group": "Pnma", "share_of_atoms": 0.778, "formation_energy_eV_per_atom": -2.321, "structure_is_by_analogy": true}, {"formula": "AcN", "space_group": "Fm-3m", "share_of_atoms": 0.222, "formation_energy_eV_per_atom": -1.354, "structure_is_by_analogy": true}], "energy_above_that_mixture_meV_per_atom": -39}, "structure": {"cell": {"a": 6.64, "b": 16.343, "c": 4.274}, "sites": [["Ac", "4g", 0.2277, 0.4347, 0], ["Ac", "4g", 0.2607, 0.1573, 0], ["N", "4g", 0.1351, 0.5843, 0], ["S", "2a", 0, 0, 0], ["S", "4g", 0.2653, 0.8006, 0]], "relaxed_in": "r²SCAN+rVV10", "before_relaxation": {"source": "a guess, made by putting other elements into another crystal's structure, and relaxing or resizing it with learned potentials", "space_group": "Pnnm", "cell": {"a": 6.877, "b": 16.207, "c": 4.231}, "sites": [["Ac", "4g", 0.2205, 0.4351, 0], ["Ac", "4g", 0.2684, 0.1571, 0], ["N", "4g", 0.13, 0.5828, 0], ["S", "2a", 0, 0, 0], ["S", "4g", 0.2885, 0.7981, 0]]}}, "notes_on_the_results": {"notes": ["Through its 2 N and 4 S, Ac1 shares edges with 11 Ac, and corners with 4 Ac (Ac–S–Ac 177 to 180°). Through its 2 N and 5 S, Ac2 shares edges with 13 Ac, and corners with 5 Ac.", "Another structure of this formula, one built by analogy with a form of Pr₄N₂S₃, in space group C2/c, lies 1 meV per atom above the crystal, which counts as a tie, and has nearly the same volume.", "No moments survive from a start with parallel spins.", "The band gap is indirect, from the zone-boundary point k = (0.5, 0, 0.5) to Γ. The least direct gap lies at Γ. Here k is in the reciprocal axes of the conventional cell."]}, "run_times": {"relaxation_and_ground_state": ["The learned potential PET-MAD, first guess at the structure, which DFT may not use (18 atoms): 10 s on 4 vCPUs (AMD EPYC).", "r²SCAN+rVV10 single point, 2 runs (18 atoms): 45 s (18 k-points) and 2.2 min (24 k-points, spin-polarised) on 4 vCPUs (Intel Xeon).", "r²SCAN+rVV10 single point (18 atoms, 100 k-points): 22 s on 16 vCPUs (Intel Xeon).", "r²SCAN+rVV10 relaxation (18 atoms, 24 k-points, 10 steps): 2.6 min on 16 vCPUs (Intel Xeon).", "r²SCAN+rVV10 single point with band energies, 2 runs (18 atoms, 24 k-points): 20 s (bands at 18 k-points) and 32 s (bands at 45 k-points) on 16 vCPUs (Intel Xeon).", "r²SCAN+rVV10 single point with band energies (18 atoms, 24 k-points, bands at 10 k-points): 46 s on 4 vCPUs (Intel Xeon).", "r²SCAN+rVV10+SOC single point with band energies (18 atoms, 18 k-points, bands at 14 k-points): 4.0 min on 16 vCPUs (Intel Xeon).", "Together these used 2.4 vCPU-hours."]}}